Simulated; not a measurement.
{"formula": "ZrTi3Sb2", "space_group": "Pmc2_1", "property": "relaxed structure and formation energy", "method": {"name": "r²SCAN", "program": "dft", "known_error": "On compounds other than oxides and halides in our tests, it missed measured formation enthalpies by 0.06 eV per atom and volumes by 1.6% on average. Its competing phases and elements may have used any of our builds. Put on one zero, their energies agreed within 0.13 meV per atom in nine of ten, but about one magnetic run in fifty ended in another state."}, "notes": ["DFT took every step of the relaxation. No distortion of lower symmetry was looked for, except any that an order of spins or orbitals brings, so the crystal may be unstable against one.", "The values with spin–orbit coupling rest on a further run, with no atom moved and the spins started along c. All the others leave it out.", "The hull is built from a list of measured and predicted phases of these elements, in the same method. Most of those were relaxed by a learned potential and then loosely by DFT, which in a few left the potential's cell as it was.", "In our tests the cohesive energies of 22 transition metals missed by 0.4 eV per atom on average, and a compound carries its elements' errors in proportion.", "The states at the Fermi level are averaged over about 0.1 eV.", "A label such as Ti1 counts that element's sites, in the structure's order.", "The formation energy is relative to ω-Zr (lower in r²SCAN than its usual form), ω-Ti (lower in r²SCAN than its usual form) and rhombohedral Sb.", "Our list of phases has no other structure of this formula, so none was compared.", "r²SCAN can give a metal moments that are too large, or that the real one lacks, and can choose the wrong order."], "values": {"formation_energy_eV_per_atom": -0.531, "energy_above_hull_meV_per_atom": 109, "cohesive_energy_eV_per_atom": 4.67, "band_gap_eV": 0.0, "states_at_fermi_level_per_eV_per_atom": 0.49, "unenhanced_sommerfeld_coefficient_mJ_per_K2_per_mol_of_atoms": 1.15, "density_g_per_cm3": 6.8, "volume_Å3_per_atom": 19.47, "magnetic_order": "antiferromagnetic", "kind_of_order_is_decided_in_this_method": true, "net_moment_μB_per_formula_unit": 0.0, "formation_energy_with_spin_orbit_eV_per_atom": -0.53, "band_gap_with_spin_orbit_eV": 0.0, "states_at_fermi_level_with_spin_orbit_per_eV_per_atom": 0.49, "dimensions_of_bonding": 3, "is_polar": true, "nearest_neighbours_Å": {"Ti–Sb": 2.81, "Ti–Ti": 2.86, "Zr–Sb": 2.96}, "neighbours": {"Zr": "5 Sb (1 at 2.96, 2 at 2.97 and 2 at 2.99 Å), 6 Ti (3 at 2.98 to 3.05 and 3 at 3.53 to 3.59 Å) and 2 Zr at 3.04 Å", "Ti1": "5 Sb at 2.81 to 3.19 Å, 6 Ti (2 at 2.92, 2 at 3.02 and 2 at 3.46 Å) and 2 Zr at 2.98 and 3.59 Å", "Ti2": "5 Sb at 2.82 to 3.23 Å, 3 Ti (1 at 2.86 and 2 at 2.92 Å) and 4 Zr (2 at 3.05 and 2 at 3.53 Å)", "Ti3": "7 Ti (1 at 2.86, 4 at 3.02 and 2 at 3.46 Å) and 5 Sb (1 at 2.89, 2 at 2.92 and 2 at 2.94 Å)", "Sb1": "9 Ti at 2.81 to 3.19 Å and 1 Zr at 2.96 Å", "Sb2": "6 Ti at 2.82 to 3.23 Å and 4 Zr (2 at 2.97 and 2 at 2.99 Å)"}, "shortest_distances_of_other_pairs_Å": {"Sb–Sb": 3.6}, "lowest_mixture_of_other_formulas": [{"formula": "Ti2Sb", "space_group": "Cmce", "share_of_atoms": 0.5, "formation_energy_eV_per_atom": -0.551, "structure_is_from": "our own calculations"}, {"formula": "ZrTiSb", "space_group": "I4/mmm", "share_of_atoms": 0.5, "formation_energy_eV_per_atom": -0.729, "structure_is_by_analogy": true}], "energy_above_that_mixture_meV_per_atom": 109, "lower_form_from_a_second_start": {"space_group": "Pmc2_1", "cell": {"a": 3.789, "b": 8.783, "c": 7.144}, "sites": [["Zr", "2a", 0, 0.0848, 0], ["Ti", "2a", 0, 0.3121, 0.4362], ["Ti", "2b", 0.5, 0.1913, 0.6885], ["Ti", "2b", 0.5, 0.4197, 0.1207], ["Sb", "2a", 0, 0.3942, 0.8206], ["Sb", "2b", 0.5, 0.1166, 0.3032]]}}, "structure": {"cell": {"a": 4.55, "b": 8.73, "c": 5.883}, "sites": [["Zr", "2a", 0, 0.0433, 0], ["Ti", "2a", 0, 0.2983, 0.478], ["Ti", "2b", 0.5, 0.211, 0.7605], ["Ti", "2b", 0.5, 0.4613, 0.2426], ["Sb", "2a", 0, 0.3806, 0.9491], ["Sb", "2b", 0.5, 0.1318, 0.2965]], "relaxed_in": "r²SCAN", "before_relaxation": {"source": "a calculated one from the Alexandria database", "space_group": "Pmc2_1", "cell": {"a": 4.633, "b": 8.766, "c": 5.704}, "sites": [["Zr", "2a", 0, 0.0493, 0], ["Ti", "2a", 0, 0.2924, 0.4803], ["Ti", "2b", 0.5, 0.2169, 0.7696], ["Ti", "2b", 0.5, 0.4556, 0.2501], ["Sb", "2a", 0, 0.3859, 0.9606], ["Sb", "2b", 0.5, 0.1281, 0.2945]]}}, "notes_on_the_results": {"notes": ["Started from a learned potential's guess instead, DFT relaxes the crystal into another form, with space group Pmc2_1 and 19.81 Å³ per atom, which is 81 meV per atom lower, and which the energy above the hull doesn't count. That form is antiferromagnetic, with moments of up to 0.65 μB within atomic spheres.", "Neighbours in that form: Zr has 5 Sb (2 at 2.89, 2 at 2.95 and 1 at 3.00 Å), 8 Ti at 3.07 to 3.70 Å and 4 Zr (2 at 3.79 and 2 at 3.87 Å). Ti1 has 4 Sb (1 at 2.71, 2 at 2.73 and 1 at 2.84 Å), 6 Ti (2 at 2.82, 2 at 3.09 and 2 at 3.30 Å) and 1 Zr at 3.52 Å. Ti2 has 4 Sb (2 at 2.77 and 2 at 2.83 Å), 3 Ti (2 at 2.82 and 1 at 3.45 Å) and 4 Zr (2 at 3.07 and 2 at 3.36 Å). Ti3 has 5 Sb (2 at 2.87, 2 at 2.88 and 1 at 2.96 Å), 5 Ti (2 at 3.09, 2 at 3.30 and 1 at 3.45 Å) and 2 Zr at 3.60 Å. Sb1 has 8 Ti at 2.71 to 2.88 Å and 1 Zr at 3.00 Å. Sb2 has 5 Ti (2 at 2.73, 2 at 2.83 and 1 at 2.96 Å) and 4 Zr (2 at 2.89 and 2 at 2.95 Å). The shortest Sb–Sb distance is 3.79 Å.", "The other values and the later notes are of the crystal, and not of that form."]}, "run_times": {"relaxation_and_ground_state": ["The learned potential PET-MAD, first guess at the structure, which DFT may not use (12 atoms): 11 s on 4 vCPUs (Intel Xeon).", "r²SCAN single point, 5 runs (12 atoms): from 25 s (180 k-points, light settings) to 53 s (36 k-points, spin-polarised) on 4 vCPUs (Intel Xeon), summing to 3.2 min.", "r²SCAN single point, 72 runs (spin-polarised): from 9 s (12 atoms, 192 k-points, light settings) to 4.0 min (24 atoms, 96 k-points, light settings) on 16 vCPUs, summing to 58 min.", "r²SCAN relaxation, 7 runs (spin-polarised): from 16 s (12 atoms, 72 k-points, 4 steps) to 1.9 min (24 atoms, 96 k-points, 5 steps) on 16 vCPUs, summing to 6.4 min.", "r²SCAN single point, 7 runs (spin-polarised, light settings): from 96 s (24 atoms, 90 k-points) to 5.1 min (24 atoms, 120 k-points) on 16 vCPUs, summing to 26 min.", "r²SCAN single point with band energies (12 atoms, 378 k-points, bands at 282 k-points, spin-polarised): 53 s on 16 vCPUs (AMD EPYC).", "r²SCAN single point with density of states (12 atoms, 108 k-points, 864-point k-mesh for the density of states, spin-polarised): 48 s on 16 vCPUs (Intel Xeon).", "r²SCAN+SOC single point with density of states (12 atoms, 108 k-points, 864-point k-mesh for the density of states): 3.2 min on 16 vCPUs (Intel Xeon).", "Together these used 26 vCPU-hours."]}}